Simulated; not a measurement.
{"material": "Pm-3n V₃Ge(100) on Fm-3m ThSe(100)", "family": "joints between two conductors", "design": {"substrate": "ThSe", "film": "V3Ge", "fit": 1}, "method": "One abrupt interface between two stoichiometric slabs in vacuum, at 0 K, with the film strained to the substrate. Indices are on the axes of each space group's standard setting. Each crystal was relaxed beforehand in r²SCAN+rVV10 in VASP. The learned potential PET-MAD ranked its faces and endings, and with D3 chose the arrangement, and but for magnetic metals and some other magnets set the film's thinning and inner displacements and each slab's far face, which DFT holds as they are. r²SCAN+rVV10 in our DFT code (PAW, 480 eV, dipole correction) relaxed up to 6 Å on each side of the interface, and the same atoms of each slab alone, for up to three pairs of endings. The values are those of the pair with the highest work of separation less the cost of its two cuts, which is the potential's less what the bare slabs gain in DFT.", "check_against_measurements": {"summary": "The works were compared with published values for 30 pairs. The 6 pairs of solid elements, whose values rest on estimated surface energies, were 0.27 J/m² off (root mean square), but the 24 of a metal on a carbide, nitride or boride, mostly measured as liquid drops and then raised by 28% (the median by which the solid metals' calculated surface energies exceed their liquids' measured surface tensions), were 1.3 J/m² too high on average, and their differences hardly beat predicting none (1.15 against 1.26 J/m²). The work functions of 41 faces, nearly all of elements, were 0.31 eV off, and 0.11 eV too low on average. Works between other compounds, and the distance, are unchecked. About a fifth of the library was added after this comparison: most of its magnets, ordered alloys and semimetals, every crystal of over 24 atoms, and those with Pr, Nd or a noble gas.", "properties": {"work of separation": {"bar": "missed, with an error in a change of 1.18 J/m², against a bar of 0.45 and 1.44 for predicting no change", "least_change_taken_as_resolved": "1.45 J/m²"}, "contact potential": {"bar": "missed, with an error in a change of 0.41 eV, against a bar of 0.30 and 0.82 for predicting no change", "least_change_taken_as_resolved": "0.45 eV"}}}, "warnings": ["V₃Ge is taken to have no magnetic order, and so has no spin here, whether or not r²SCAN would give it a moment.", "Nothing tests how far the two crystals would react in time, or whether this interface could be grown. Other faces, endings or oxygen contents can give very different values."], "substrate": {"formula": "ThSe", "space_group": "Fm-3m", "lattice_lengths_A": [5.926, 5.926, 5.926], "face": "(100)", "cells_in_the_ending": 1, "outer_planes_before_relaxing": "ThSe, ThSe at 3.0 Å", "on_the_relaxed_bare_face": "each element's outermost atom lies at a depth of 0.0 Å for Se and 0.6 Å for Th", "bare_work_function_eV": 2.7}, "film": {"formula": "V3Ge", "space_group": "Pm-3n", "lattice_lengths_A": [4.73, 4.73, 4.73], "face": "(100)", "cells_in_the_ending": 1, "outer_planes_before_relaxing": "V, V₂Ge at 1.2 Å, V at 2.4 Å", "on_the_relaxed_bare_face": "each element's outermost atom lies at a depth of 0.0 Å for V and 1.0 Å for Ge", "note": "The lattice lengths are the unstrained crystal's, and the bare levels the strained film's.", "bare_work_function_eV": 3.63}, "fit": "4 cells of V₃Ge(100) on 5 of ThSe(100), with [001] along [01-3], in 87.8 Å² and 120 atoms; the film is strained by −0.9% and −0.9% in the plane and +0.9% along its normal", "values": {"work_of_separation_J_per_m2": 2.01, "shortest_distance_across_A": 2.4, "contact_potential_eV": 0.92}, "standard_errors": {"contact_potential_eV": 0.3, "shortest_distance_across_A": 0.08}, "definitions": {"work_of_separation_J_per_m2": "The energy to part the interface into two relaxed slabs, with the film still strained.", "shortest_distance_across_A": "The shortest distance between an atom of the substrate and one of the film.", "contact_potential_eV": "The film's work function less the substrate's, on the bare faces that join.", "standard_errors": "Rough allowances for tied endings, a field in a slab, charge in r²SCAN's bands or a semimetal's gap on the k-mesh. They aren't statistical, and leave out the method's own error."}, "search": ["the learned potential PET-MAD, with D3's dispersion, relaxed 32 placings of 2 pairs of endings, and has a work of separation of 2.10 J/m² for this one", "ThSe ends, before relaxing and in one cell of its face, in ThSe, ThSe at 3.0 Å", "V₃Ge ends, before relaxing and in one cell of its face, in V, V₂Ge at 1.2 Å, V at 2.4 Å"], "other_endings": ["in the same DFT with V₃Ge ending in V₂Ge, V at 1.2 Å, V₂Ge at 2.4 Å, which ranks 0.03 J/m² behind: contact potential +1.52 eV and work of separation 2.00 J/m², with a bare work function of 4.22 eV for V₃Ge and V–Se nearest across (its joined cell's furthest atom, of Th, moved 0.50 Å)", "another pair of endings ties with the first, in this ranking or in the potential's alone, so its values could have come first"], "bonding": "shortest distance across 2.40 Å (V–Se, the film's atom first); contacts within 1.17 times their covalent radii and 0.7 Å of both atoms' shortest: V–Se 9.1 per nm² at 2.40–3.14 Å, V–Th 10.3 per nm² at 2.75–3.41 Å, Ge–Th 3.4 per nm² at 3.12–3.29 Å", "structure": {"cell_A": [[4.191, 8.381, 0.0], [-8.381, 4.191, 0.0], [0.0, 0.0, 35.84]], "symbols": "Th Se Th Se Th Se Th Se Th Se Th Se Th Se Th Se Th Se Th Se Th Se Th Se Th Se Th Se Th Se Th Se Th Se Th Se Th Se Th Se V V Ge V V V Ge V V V Ge V V V Ge V V V Ge V V V Ge V V V Ge V V V Ge V V V Ge V V V Ge V V V Ge V V V Ge V V V Ge V V V Ge V V V Ge V V V Ge V V V Ge V V V Ge V V V Ge V V V Ge V", "substrate_atoms": 40, "positions_from_the_learned_potential_A": [[-2.08, 6.21, 7.53], [-4.17, 4.12, 6.92], [-4.18, 4.16, 10.01], [-2.08, 6.25, 10.38], [-2.01, 6.37, 13.22], [-4.13, 4.17, 13.27], [-4.47, 4.24, 16.83], [-2.26, 5.95, 15.97], [-2.08, 10.4, 7.53], [-4.17, 8.31, 6.92], [-4.18, 8.35, 10.01], [-2.08, 10.44, 10.38], [-2.09, 10.45, 13.28], [-4.25, 8.39, 13.29], [-3.93, 8.23, 16.73], [-2.17, 10.49, 16.19], [-6.27, 6.21, 7.53], [-4.17, 12.5, 6.92], [-4.18, 12.54, 10.01], [-6.27, 6.25, 10.38], [-6.34, 6.21, 13.19], [-4.2, 12.46, 13.13], [-0.05, 0.44, 16.22], [-6.12, 6.47, 15.97], [2.12, 6.21, 7.53], [0.02, 4.12, 6.92], [0.01, 4.16, 10.01], [2.11, 6.25, 10.38], [2.0, 6.33, 13.49], [0.0, 4.18, 13.16], [0.06, 4.19, 16.34], [2.42, 6.26, 16.5], [-2.08, 2.02, 7.53], [0.02, 8.31, 6.92], [0.01, 8.35, 10.01], [-2.08, 2.06, 10.38], [-2.0, 2.04, 13.47], [0.04, 8.48, 13.09], [-0.04, 7.94, 16.15], [-2.43, 2.13, 16.46], [-6.3, 4.78, 28.85], [-3.94, 3.6, 28.85], [-4.08, 6.29, 28.92], [-6.17, 7.34, 27.86], [-4.6, 5.24, 26.57], [-3.55, 7.33, 26.57], [-7.22, 5.24, 26.51], [-6.17, 7.34, 25.41], [-6.17, 4.72, 24.21], [-4.07, 3.67, 24.21], [-4.07, 6.29, 24.21], [-6.17, 7.33, 23.01], [-4.59, 5.26, 21.83], [-3.56, 7.32, 21.82], [-7.22, 5.23, 21.85], [-6.18, 7.35, 20.62], [-6.21, 4.69, 19.52], [-4.01, 3.68, 19.68], [-4.09, 6.29, 19.36], [-6.39, 6.93, 18.33], [-4.21, 8.97, 28.85], [-1.85, 7.79, 28.85], [-1.98, 10.48, 28.92], [-4.08, 11.53, 27.86], [-2.5, 9.43, 26.57], [-5.65, 3.14, 26.57], [-5.12, 9.43, 26.51], [-4.07, 11.53, 25.41], [-4.08, 8.91, 24.21], [-1.97, 7.86, 24.21], [-1.98, 10.48, 24.21], [-4.08, 11.52, 23.02], [-2.53, 9.42, 21.9], [-5.62, 3.16, 21.91], [-5.16, 9.45, 21.87], [-4.09, 11.51, 20.58], [-4.1, 8.91, 19.64], [-1.93, 7.88, 19.46], [-1.95, 10.49, 19.61], [-4.03, 11.16, 18.26], [-2.11, 2.69, 28.85], [0.25, 1.51, 28.85], [0.11, 4.2, 28.92], [-1.98, 5.24, 27.86], [-0.41, 3.15, 26.57], [0.64, 5.24, 26.57], [-3.03, 3.14, 26.51], [-1.98, 5.24, 25.41], [-1.98, 2.63, 24.21], [0.12, 1.57, 24.21], [0.12, 4.19, 24.21], [-1.97, 5.25, 23.02], [-0.39, 3.16, 21.8], [0.62, 5.24, 21.81], [-2.99, 3.13, 21.89], [-1.99, 5.23, 20.62], [-2.02, 2.68, 19.05], [0.12, 1.55, 19.49], [0.1, 4.2, 19.43], [-1.84, 5.59, 18.33], [-0.02, 6.88, 28.85], [2.34, 5.7, 28.85], [2.21, 8.39, 28.92], [0.11, 9.43, 27.86], [1.69, 7.34, 26.57], [-1.46, 1.05, 26.57], [-0.93, 7.34, 26.51], [0.12, 9.43, 25.41], [0.11, 6.82, 24.21], [2.22, 5.76, 24.21], [2.21, 8.38, 24.21], [0.12, 9.43, 23.02], [1.7, 7.37, 21.78], [-1.47, 1.01, 21.78], [-0.93, 7.35, 21.83], [0.19, 9.44, 20.57], [0.08, 6.85, 19.45], [2.25, 5.67, 19.16], [2.24, 8.36, 19.32], [0.09, 9.57, 18.33]], "relaxed_positions_A": [[-2.08, 6.21, 7.53], [-4.17, 4.12, 6.92], [-4.18, 4.16, 10.01], [-2.08, 6.25, 10.38], [-1.98, 6.39, 13.21], [-4.11, 4.17, 13.2], [-4.42, 4.27, 16.77], [-2.24, 5.99, 15.96], [-2.08, 10.4, 7.53], [-4.17, 8.31, 6.92], [-4.18, 8.35, 10.01], [-2.08, 10.44, 10.38], [-2.08, 10.45, 13.3], [-4.26, 8.37, 13.21], [-3.93, 8.26, 16.72], [-2.11, 10.48, 16.24], [-6.27, 6.21, 7.53], [-4.17, 12.5, 6.92], [-4.18, 12.54, 10.01], [-6.27, 6.25, 10.38], [-6.38, 6.16, 13.2], [-4.21, 12.44, 13.05], [0.03, 0.36, 16.1], [-6.12, 6.51, 15.95], [2.12, 6.21, 7.53], [0.02, 4.12, 6.92], [0.01, 4.16, 10.01], [2.11, 6.25, 10.38], [2.03, 6.32, 13.38], [0.01, 4.18, 13.14], [0.04, 4.19, 16.32], [2.39, 6.26, 16.46], [-2.08, 2.02, 7.53], [0.02, 8.31, 6.92], [0.01, 8.35, 10.01], [-2.08, 2.06, 10.38], [-2.0, 2.02, 13.38], [0.06, 8.48, 13.04], [-0.03, 8.0, 16.1], [-2.35, 2.11, 16.44], [-6.32, 4.78, 28.86], [-3.96, 3.6, 28.86], [-4.1, 6.29, 28.93], [-6.19, 7.33, 27.87], [-4.62, 5.24, 26.58], [-3.57, 7.33, 26.58], [-7.24, 5.24, 26.52], [-6.19, 7.33, 25.42], [-6.19, 4.72, 24.22], [-4.08, 3.66, 24.22], [-4.09, 6.28, 24.22], [-6.21, 7.31, 23.0], [-4.62, 5.27, 21.82], [-3.57, 7.3, 21.82], [-7.23, 5.2, 21.86], [-6.2, 7.31, 20.61], [-6.21, 4.67, 19.49], [-4.04, 3.66, 19.65], [-4.11, 6.28, 19.35], [-6.45, 6.89, 18.3], [-4.23, 8.97, 28.86], [-1.87, 7.79, 28.86], [-2.0, 10.48, 28.93], [-4.1, 11.52, 27.87], [-2.52, 9.43, 26.58], [-5.66, 3.14, 26.58], [-5.14, 9.43, 26.52], [-4.09, 11.52, 25.42], [-4.1, 8.91, 24.22], [-1.99, 7.85, 24.22], [-2.0, 10.48, 24.22], [-4.1, 11.5, 23.02], [-2.54, 9.43, 21.89], [-5.64, 3.13, 21.9], [-5.18, 9.42, 21.88], [-4.13, 11.5, 20.57], [-4.13, 8.91, 19.64], [-1.98, 7.89, 19.46], [-1.98, 10.48, 19.62], [-4.05, 11.25, 18.29], [-2.13, 2.68, 28.86], [0.23, 1.5, 28.86], [0.09, 4.19, 28.93], [-2.0, 5.24, 27.87], [-0.43, 3.14, 26.58], [0.62, 5.23, 26.58], [-3.05, 3.14, 26.52], [-2.0, 5.24, 25.42], [-2.0, 2.62, 24.22], [0.11, 1.57, 24.22], [0.1, 4.19, 24.22], [-1.98, 5.25, 23.0], [-0.38, 3.15, 21.81], [0.58, 5.23, 21.81], [-3.01, 3.15, 21.88], [-2.0, 5.26, 20.6], [-2.05, 2.66, 19.06], [0.09, 1.55, 19.53], [0.09, 4.19, 19.43], [-1.79, 5.65, 18.31], [-0.03, 6.87, 28.86], [2.32, 5.69, 28.86], [2.19, 8.38, 28.93], [0.09, 9.43, 27.87], [1.67, 7.33, 26.58], [-1.47, 1.04, 26.58], [-0.95, 7.33, 26.52], [0.1, 9.43, 25.42], [0.09, 6.81, 24.22], [2.2, 5.76, 24.22], [2.19, 8.38, 24.22], [0.11, 9.44, 23.02], [1.69, 7.36, 21.8], [-1.49, 1.01, 21.79], [-0.95, 7.36, 21.84], [0.16, 9.44, 20.57], [0.1, 6.84, 19.5], [2.26, 5.69, 19.13], [2.21, 8.36, 19.34], [0.08, 9.62, 18.32]], "largest_force_eV_per_A": 0.067}, "run_times": ["structure search with the learned potential PET-MAD and D3 (120 atoms): 228 s on 16 vCPUs (AMD EPYC).", "r²SCAN+rVV10 relaxation of a slab in our DFT code, 5 runs (40 to 120 atoms): 52 to 770 s each on 16 vCPUs (AMD EPYC, Intel Xeon).", "r²SCAN+rVV10 single point of a slab in our DFT code, 5 runs (40 to 120 atoms): 53 to 705 s each on 16 vCPUs (Intel Xeon)."]}